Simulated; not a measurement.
{"formula": "AlSb", "space_group": "F-43m", "property": "sound speeds, the Debye temperature, and rough estimates of the thermal conductivity", "method": {"name": "Christoffel's equation for sound, starting from the crystal as relaxed in vdW-DF3-opt2", "program": "VASP 6.6.1", "run_in": "vdW-DF3-opt2", "by_quantity": ["Debye temperature, longitudinal speed of sound, transverse speed of sound: vdW-DF3-opt2, from the elastic constants"], "in_general": "The elastic constants, from strained cells in the ground state's own method, give the speeds and the Debye temperature. Cahill's model gives the conductivity of a glass, and Slack's formula a rough one for the crystal, with no scattering calculated and the anharmonicity guessed from Poisson's ratio. In our test on 51 measured crystals, with r²SCAN's elastic constants, Slack's was typically off by a factor of 2.6, either way. The ground state's own program gives the stresses. Our own scripts fit the elastic constants to them, and apply the published formulas."}, "values": {"longitudinal_sound_speed_of_a_polycrystal_in_km/s": 4.66, "shear_sound_speed_of_a_polycrystal_in_km/s": 2.65, "Debye_mean_of_the_sound_speeds_in_km/s": 2.92, "highest_sound_speed_in_any_direction_in_km/s": 4.94, "lowest_sound_speed_in_any_direction_in_km/s": 2.19, "acoustic_impedance_of_a_polycrystal_in_MRayl": 19.4, "Debye_temperature_from_the_elastic_constants_in_K": 281, "least_lattice_thermal_conductivity_at_300_K_by_Cahill's_model_in_W/(m_K)": 0.55, "lattice_thermal_conductivity_at_300_K_by_Slack's_formula_in_W/(m_K)": 14.1}, "structure": {"cell": {"a": 6.187}, "sites": [["Al", "4a", 0, 0, 0], ["Sb", "4c", 0.25, 0.25, 0.25]], "relaxed_in": "vdW-DF3-opt2", "starting_structure": "a measured one from the Crystallography Open Database"}, "notes_on_the_results": {"notes": ["Sound, from the elastic constants by VASP's vdW-DF3-opt2: in a polycrystal 4.66 km/s lengthwise and 2.65 in shear, from a bulk modulus of 51.5 GPa, a shear modulus of 29.3 GPa and a density of 4.17 g/cm³. Its acoustic impedance is 19.4 MRayl.", "The three waves' speeds in km/s are 4.33, 3.00 and 3.00 along a. Over all directions they range from 2.19 to 4.94.", "Debye temperature: 281 K, from a mean speed of 2.92 km/s, which is over the single crystal's directions and weights the slowest waves most.", "Cahill's model gives 0.55 W/(m K) at 300 K for the conductivity that its lattice would have as a glass, which is roughly the least that it could have.", "Slack's formula gives 14 W/(m K) at 300 K, for 2 atoms in the primitive cell and a Grüneisen parameter of 1.56, which is only guessed from Poisson's ratio, 0.26. No scattering of phonons was calculated."]}, "run_times": {"this_calculation": ["The learned potential PET-OMat, finite-difference Hessian to precondition DFT's relaxation, 2 runs (2 atoms): 9 to 10 s each on 4 vCPUs (AMD EPYC).", "VASP, vdW-DF3-opt2 relaxation in a fixed cell for the elastic constants, 2 runs (2 atoms, 7×7×7 k-mesh, 2 steps): 28 s to 2.8 min each on 16 vCPUs (AMD EPYC).", "Together these used 53 vCPU-minutes."]}}